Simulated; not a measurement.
{"material": "amorphous Ta₀.₇La₀.₃O₂.₂ on Si", "family": "amorphous insulators on silicon, germanium and other cubic channels", "design": {"channel": "Si", "host": "Ta", "guest": "La", "share": 0.3, "nitrogen": 0}, "what": "one cell of amorphous Ta₀.₇La₀.₃O₂.₂", "formula": "La9Ta21O66", "method": "Quenched from the melt with the learned potential PET-MAD, which also gave the vibrations, and relaxed with its cell in r²SCAN (our DFT code). The gap with vibrations is from one snapshot, so its difference from the gap at rest is noisy. A gap is at Γ. It passes over one filled level for every 20 anions, and up to as many empty ones that are spread over fewer than ten atoms. The optical permittivity is from r²SCAN in VASP.", "check_against_measurements": {"summary": "This method failed its check, against internal photoemission from one group on 12 channels and photoemission from seven groups on silicon. Between channels, a change in the insulator's conduction edge over the channel's valence edge was 0.68 eV off (root mean square), where 0.5 was allowed and predicting no change gives 0.70. A change of insulator was 0.69 eV off for electrons, against 0.64, and 0.87 for holes, against 0.92. Without silica, both were about twice as far off as predicting no change. Against internal photoemission, the conduction edges of insulators other than silica lay 0.5 eV too low on silicon, on average, and 0.5 eV too high on germanium. Barriers for holes were 0.7 eV too high on average, and Al₂O₃'s and HfO₂'s on silicon 0.9 to 2.3 eV too high. Nine of the alloy channels weren't compared, SiGe among them. The channel's gap, which the barrier for electrons subtracts, is unchecked, as are the density, the permittivity and the bonds.", "properties": {}}, "caveats": ["By our own rule, a cell is partly crystallised if its cations' strongest Bragg peak is over half a perfect crystal's. Glassy ones have 0.15 to 0.4 of it, and some lie between.", "The hybrid's gaps of these glasses can miss those of real films by about 2 eV either way. Silica's is 9.9 eV against a measured 8.9 (Afanas'ev and Stesmans, 2000)."], "quench_ps": 13.8, "partly_crystallised": false, "density_g_cm3": 7.457, "optical_permittivity_zz": 4.264, "gap_ev": {"r2scan": 4.204, "hse06": 5.168, "dielectric_dependent_pbe0": 5.793, "dielectric_dependent_pbe0_with_vibrations": 5.739}, "cations": {"La": {"anions_around": 7.667, "median_bond_angstrom": 2.509}, "Ta": {"anions_around": 5.857, "median_bond_angstrom": 1.971}}, "largest_force_left_ev_angstrom": 0.05, "structure_from_learned_potential": {"lattice_angstrom": [[11.103, 0.0, 0.0], [0.0, 11.103, 0.0], [0.0, 0.0, 11.103]], "sites_fractional": [["O", 0.7036, 0.7003, 0.3026], ["Ta", 0.519, 0.8943, 0.5591], ["O", 0.6562, 0.9142, 0.1751], ["O", 0.1342, 0.9073, 0.7526], ["Ta", 0.5646, 0.7995, 0.2561], ["Ta", 0.7919, 0.0243, 0.888], ["O", 0.9283, 0.5578, 0.0617], ["O", 0.08, 0.3514, 0.9143], ["O", 0.7678, 0.4829, 0.5575], ["O", 0.9435, 0.6217, 0.3807], ["Ta", 0.9807, 0.9611, 0.3513], ["O", 0.2163, 0.088, 0.5656], ["Ta", 0.4246, 0.5714, 0.4398], ["O", 0.4774, 0.7227, 0.8733], ["O", 0.4347, 0.5044, 0.6287], ["La", 0.6329, 0.6093, 0.6745], ["Ta", 0.2483, 0.0439, 0.7339], ["O", 0.693, 0.8777, 0.9126], ["Ta", 0.5409, 0.5743, 0.001], ["O", 0.3864, 0.1633, 0.758], ["O", 0.8051, 0.2323, 0.7118], ["La", 0.2863, 0.2824, 0.2513], ["O", 0.0673, 0.0253, 0.0653], ["O", 0.2483, 0.0231, 0.9068], ["O", 0.3617, 0.4369, 0.3738], ["O", 0.7793, 0.7171, 0.5535], ["O", 0.8329, 0.2767, 0.1193], ["O", 0.2706, 0.643, 0.495], ["O", 0.9167, 0.6575, 0.8224], ["O", 0.4112, 0.9325, 0.7119], ["La", 0.9419, 0.8113, 0.6677], ["O", 0.1387, 0.0246, 0.3269], ["O", 0.5644, 0.1987, 0.0676], ["O", 0.2014, 0.7967, 0.3163], ["O", 0.7871, 0.4421, 0.3344], ["O", 0.526, 0.311, 0.8457], ["O", 0.2947, 0.3141, 0.5899], ["O", 0.6184, 0.8374, 0.6982], ["O", 0.3692, 0.0984, 0.2815], ["Ta", 0.4661, 0.1687, 0.9378], ["La", 0.6794, 0.1232, 0.2351], ["La", 0.2186, 0.544, 0.6791], ["O", 0.4686, 0.996, 0.9487], ["O", 0.0778, 0.2531, 0.1637], ["O", 0.6037, 0.4509, 0.0859], ["Ta", 0.9822, 0.5329, 0.906], ["O", 0.4012, 0.8673, 0.2147], ["Ta", 0.2372, 0.4032, 0.9609], ["Ta", 0.7867, 0.1065, 0.5858], ["O", 0.8391, 0.9967, 0.7201], ["O", 0.1289, 0.1694, 0.7609], ["O", 0.5757, 0.2887, 0.3255], ["O", 0.4976, 0.727, 0.5408], ["O", 0.5699, 0.3146, 0.5879], ["O", 0.3178, 0.4064, 0.807], ["Ta", 0.3003, 0.9527, 0.3279], ["La", 0.2623, 0.6623, 0.155], ["O", 0.0363, 0.8441, 0.4719], ["O", 0.9776, 0.1769, 0.5954], ["O", 0.0709, 0.3757, 0.6628], ["La", 0.7157, 0.3355, 0.9475], ["O", 0.1991, 0.4488, 0.1199], ["O", 0.9389, 0.8919, 0.9081], ["O", 0.9185, 0.1652, 0.9093], ["O", 0.581, 0.9005, 0.396], ["O", 0.63, 0.0422, 0.5804], ["La", 0.9837, 0.4331, 0.2452], ["O", 0.8148, 0.0314, 0.0599], ["O", 0.6452, 0.5385, 0.8717], ["O", 0.1518, 0.564, 0.8899], ["O", 0.1602, 0.7886, 0.0186], ["O", 0.9064, 0.0979, 0.2623], ["O", 0.5934, 0.5305, 0.4412], ["Ta", 0.4346, 0.3297, 0.69], ["O", 0.885, 0.4104, 0.8295], ["Ta", 0.1095, 0.9207, 0.9387], ["O", 0.8606, 0.9935, 0.4756], ["Ta", 0.9572, 0.1555, 0.1043], ["O", 0.7673, 0.2168, 0.4511], ["O", 0.3637, 0.9271, 0.4801], ["O", 0.1214, 0.2987, 0.4015], ["O", 0.4441, 0.6589, 0.2939], ["Ta", 0.5283, 0.8741, 0.8427], ["Ta", 0.7833, 0.6036, 0.4267], ["Ta", 0.9715, 0.2637, 0.7635], ["Ta", 0.6687, 0.3583, 0.4422], ["O", 0.3749, 0.5353, 0.0044], ["La", 0.8125, 0.7946, 0.0826], ["O", 0.3283, 0.258, 0.0079], ["O", 0.1397, 0.5724, 0.301], ["O", 0.0632, 0.6473, 0.5895], ["O", 0.654, 0.1152, 0.8696], ["Ta", 0.1365, 0.2419, 0.5561], ["O", 0.5902, 0.7088, 0.0929], ["Ta", 0.1116, 0.6875, 0.4261], ["O", 0.9364, 0.8495, 0.24]]}, "structure_after_r2scan": {"lattice_angstrom": [[10.986, -0.101, -0.251], [-0.101, 11.119, -0.097], [-0.251, -0.097, 11.139]], "sites_fractional": [["O", 0.7111, 0.6929, 0.2975], ["Ta", 0.5197, 0.8913, 0.5632], ["O", 0.6618, 0.9163, 0.1872], ["O", 0.1588, 0.8937, 0.7636], ["Ta", 0.5692, 0.7951, 0.2534], ["Ta", 0.7979, 0.0137, 0.8832], ["O", 0.9264, 0.5642, 0.0505], ["O", 0.0743, 0.3559, 0.9055], ["O", 0.7729, 0.4809, 0.5638], ["O", 0.9502, 0.6187, 0.4029], ["Ta", 0.9868, 0.9603, 0.3537], ["O", 0.1903, 0.0909, 0.5682], ["Ta", 0.4251, 0.5672, 0.4408], ["O", 0.4689, 0.7139, 0.8539], ["O", 0.4377, 0.5069, 0.6303], ["La", 0.648, 0.6117, 0.6789], ["Ta", 0.2399, 0.0449, 0.7236], ["O", 0.7014, 0.8639, 0.9124], ["Ta", 0.5421, 0.5663, 0.9976], ["O", 0.3772, 0.1581, 0.7475], ["O", 0.8012, 0.2259, 0.7079], ["La", 0.2762, 0.2806, 0.2434], ["O", 0.0812, 0.0446, 0.0651], ["O", 0.2688, 0.0459, 0.9095], ["O", 0.3556, 0.4355, 0.3661], ["O", 0.782, 0.7173, 0.5538], ["O", 0.8126, 0.2613, 0.1202], ["O", 0.2754, 0.634, 0.5007], ["O", 0.8942, 0.6535, 0.8092], ["O", 0.411, 0.9244, 0.7119], ["La", 0.952, 0.8103, 0.671], ["O", 0.1466, 0.0248, 0.3257], ["O", 0.546, 0.1886, 0.0568], ["O", 0.2134, 0.7965, 0.3306], ["O", 0.7883, 0.438, 0.3427], ["O", 0.5066, 0.2979, 0.8481], ["O", 0.2955, 0.3016, 0.5779], ["O", 0.6253, 0.8434, 0.7007], ["O", 0.3742, 0.0998, 0.2679], ["Ta", 0.4318, 0.1556, 0.9324], ["La", 0.6635, 0.1359, 0.2306], ["La", 0.2765, 0.6296, 0.7194], ["O", 0.4743, 0.9831, 0.9499], ["O", 0.0633, 0.2656, 0.1628], ["O", 0.6035, 0.4447, 0.0826], ["Ta", 0.9721, 0.5356, 0.894], ["O", 0.4046, 0.8626, 0.2127], ["Ta", 0.2329, 0.4141, 0.9535], ["Ta", 0.7905, 0.0988, 0.5808], ["O", 0.8451, 0.9933, 0.7172], ["O", 0.108, 0.1452, 0.7759], ["O", 0.5697, 0.2976, 0.3298], ["O", 0.4871, 0.7227, 0.5547], ["O", 0.5666, 0.3196, 0.5938], ["O", 0.3106, 0.4233, 0.7961], ["Ta", 0.3086, 0.9556, 0.3234], ["La", 0.2625, 0.6646, 0.1617], ["O", 0.0466, 0.8466, 0.4767], ["O", 0.9715, 0.1782, 0.5903], ["O", 0.0691, 0.3692, 0.6668], ["La", 0.7054, 0.317, 0.9342], ["O", 0.2, 0.4526, 0.1144], ["O", 0.9602, 0.8931, 0.9017], ["O", 0.9069, 0.1676, 0.9151], ["O", 0.5809, 0.8734, 0.4044], ["O", 0.6296, 0.0377, 0.5733], ["La", 0.9769, 0.4413, 0.2431], ["O", 0.8288, 0.0114, 0.0567], ["O", 0.6353, 0.5248, 0.8661], ["O", 0.1443, 0.5743, 0.8884], ["O", 0.1841, 0.8105, 0.0284], ["O", 0.9103, 0.0926, 0.2638], ["O", 0.5962, 0.5324, 0.4483], ["Ta", 0.4258, 0.3387, 0.6887], ["O", 0.8739, 0.4052, 0.827], ["Ta", 0.1269, 0.9364, 0.9455], ["O", 0.8641, 0.9879, 0.4726], ["Ta", 0.9476, 0.1516, 0.1062], ["O", 0.7588, 0.2106, 0.4496], ["O", 0.3705, 0.9521, 0.4806], ["O", 0.1048, 0.3124, 0.3967], ["O", 0.4463, 0.6564, 0.299], ["Ta", 0.5303, 0.8691, 0.8424], ["Ta", 0.7845, 0.6005, 0.4281], ["Ta", 0.9699, 0.2595, 0.7634], ["Ta", 0.669, 0.3561, 0.4555], ["O", 0.3715, 0.5429, 0.9998], ["La", 0.8143, 0.7914, 0.0853], ["O", 0.3141, 0.2671, 0.0019], ["O", 0.1333, 0.5811, 0.2991], ["O", 0.0929, 0.6654, 0.6105], ["O", 0.6587, 0.0985, 0.8619], ["Ta", 0.1251, 0.2572, 0.5491], ["O", 0.5916, 0.7065, 0.0871], ["Ta", 0.1197, 0.69, 0.4361], ["O", 0.9482, 0.8433, 0.2427]]}, "run_times": ["r²SCAN and HSE06 on the channel's crystal in our DFT code (8 atoms): 26 s on 16 vCPUs (Intel Xeon).", "melt, quench and vibrations of the glass with PET-MAD, 6 runs (96 atoms): 793 to 2,011 s each on 4 vCPUs (AMD EPYC, Intel Xeon).", "r²SCAN relaxation of the glass in our DFT code, 6 runs (96 atoms): 142 to 574 s each on 16 vCPUs (AMD EPYC, Intel Xeon).", "levels of the glass in our DFT code, once with HSE06 and twice with dielectric-dependent PBE0, 6 runs (96 atoms): 222 to 411 s each on 16 vCPUs (AMD EPYC, Intel Xeon).", "melt and quench of the insulator on the channel with PET-MAD, 10 runs (213 atoms): 1,100 to 1,289 s each on 16 vCPUs (AMD EPYC).", "r²SCAN relaxation of the stack in our DFT code, 10 runs (213 atoms): 117 to 407 s each on 16 vCPUs (AMD EPYC, Intel Xeon)."]}